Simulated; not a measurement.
{"material": "amorphous Co₇₂Ta₁₁Fe₁₀Zr₇", "nominal_atomic_percent": {"Co": 72.0, "Fe": 10.0, "Ta": 11.0, "Zr": 7.0}, "how_its_cells_were_made": "The learned potential PET-OMat-S 1.0 cooled 4 melts of about 100 atoms (starting temperature 1900 to 2000 K) at 15 to 16 K/ps, with its pressure corrected to DFT's, to 45% of their starting temperature, and then to 300 K in a few ps. VASP, in r²SCAN at one k-point, with collinear spin from a ferromagnetic start, then relaxed each glass's atoms and volume at 0 K. So fast a quench leaves more disorder than a real glass has, and the composition may really crystallise or unmix.", "cell": "Number 2 of 4. One cell's values scatter about the glass's.", "atoms_in_the_cell": {"Co": 73, "Fe": 10, "Ta": 11, "Zr": 7}, "structure": {"method": "A learned potential's quench, relaxed in r²SCAN by VASP.", "cubic_cell_side_angstrom": 10.805, "positions_angstrom": {"Co": [[6.22, 5.67, 0.1], [3.57, 4.68, 6.34], [4.37, 5.21, 1.52], [2.96, 7.31, 1.55], [0.96, 5.9, 9.25], [10.5, 9.55, 9.06], [0.19, 2.39, 10.67], [3.68, 0.5, 0.46], [4.54, 4.08, 10.15], [4.84, 3.04, 8.02], [3.68, 1.11, 2.78], [9.04, 9.92, 5.29], [5.22, 1.72, 10.09], [7.45, 4.07, 7.33], [6.43, 9.21, 2.34], [7.95, 5.4, 9.35], [8.27, 4.81, 1.16], [2.85, 7.0, 7.75], [10.61, 6.31, 0.81], [2.78, 2.4, 7.38], [4.22, 9.55, 2.14], [0.14, 5.24, 4.45], [5.53, 0.95, 4.32], [9.06, 2.66, 9.05], [2.14, 6.31, 5.08], [8.17, 9.54, 9.79], [5.89, 0.94, 1.68], [3.48, 2.31, 4.93], [8.56, 2.43, 0.67], [0.49, 7.67, 7.78], [3.96, 2.74, 1.08], [3.39, 9.16, 10.73], [1.12, 5.53, 6.92], [8.0, 1.58, 5.45], [3.75, 0.31, 8.73], [6.84, 10.27, 6.05], [5.21, 7.22, 2.95], [6.22, 3.4, 1.07], [10.13, 9.14, 0.68], [9.91, 2.59, 4.27], [5.04, 3.07, 3.08], [7.99, 6.49, 7.12], [1.34, 10.77, 10.56], [1.9, 10.05, 2.05], [0.75, 9.7, 4.36], [2.53, 3.43, 2.94], [5.18, 7.69, 0.64], [9.94, 4.5, 10.27], [8.58, 8.71, 7.41], [6.84, 7.71, 9.31], [9.61, 2.67, 6.82], [1.49, 1.31, 3.85], [9.38, 6.24, 3.07], [3.62, 6.43, 10.07], [4.32, 7.25, 5.71], [6.66, 5.1, 2.97], [5.78, 9.9, 10.72], [7.39, 0.92, 10.06], [0.69, 3.56, 8.52], [6.13, 5.74, 5.58], [5.27, 9.26, 4.57], [9.11, 9.0, 3.15], [6.19, 8.1, 6.92], [2.05, 8.48, 5.96], [4.2, 9.4, 6.77], [3.29, 10.35, 4.33], [2.65, 2.22, 9.77], [4.73, 0.91, 6.54], [6.18, 10.09, 8.36], [2.11, 9.45, 8.34], [0.08, 9.73, 6.81], [8.95, 0.22, 7.69], [7.44, 10.69, 3.73]], "Fe": [[4.52, 8.39, 8.91], [3.03, 8.08, 3.75], [9.81, 5.02, 7.68], [7.98, 10.5, 1.25], [1.77, 1.75, 1.39], [10.5, 0.86, 5.6], [9.7, 0.52, 10.35], [2.81, 4.57, 8.5], [1.75, 5.7, 2.82], [6.85, 3.44, 9.69]], "Ta": [[4.1, 5.2, 4.0], [10.3, 7.48, 5.5], [9.51, 7.25, 9.44], [0.45, 7.94, 2.62], [1.35, 8.02, 10.4], [0.52, 1.13, 8.33], [7.63, 2.47, 3.06], [2.2, 0.3, 6.27], [1.17, 3.29, 5.73], [6.9, 1.65, 7.71], [5.78, 3.29, 5.52]], "Zr": [[7.41, 7.68, 4.5], [1.97, 4.57, 0.34], [5.42, 5.68, 8.09], [10.24, 0.49, 2.5], [10.53, 3.75, 2.25], [7.96, 7.5, 1.2], [8.55, 4.62, 5.03]]}}, "density": {"method": "The volume that VASP's r²SCAN gave after the learned potential's quench.", "known_error": "Against 31 measured amorphous metals it was 3% high on average, and its root-mean-square error in a change was 9%.", "g_per_cm3": 9.86}}